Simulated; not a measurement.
{"formula": "SrCa4Mg5", "space_group": "P4/mmm", "property": "orbital make-up of the electronic states", "method": {"name": "r²SCAN, with Löwdin's projections of the states", "program": "our DFT code", "known_error": "In our tests on 61 crystals, our DFT code and VASP agreed within 0.05 eV on a centre and 1 point on a share nine times in ten, but another choice of orbitals often changes a share by 10 to 60% of itself, and typically moves a centre by 0.1 eV, or by 0.3 for an early metal's d and 0.7 for a metal's p."}, "notes": ["Our DFT code projects the states on free atoms' orbitals, made orthogonal by Löwdin's method, and our own script averages over energy, so counts and shares are approximate.", "Densities of states are of both spins, and are converged to about 5%, except beside narrow peaks and in dips. Those at the Fermi level are averaged over about 0.1 eV, so beside a steep edge they take in its tail.", "The empty d shells of Sr and Ca are projected on for the shares, and not for the counts.", "The d shells of Sr and Ca are wide enough to take in part of the neighbours' states, so their weight at the Fermi level can be too high."], "caution": "Some of these results are doubtful; see the notes after them.", "values": {"states_at_the_fermi_level_per_eV_per_atom": 0.79, "mean_states_per_eV_per_atom_in_ranges_from_the_fermi_level": {"−1.5 to 0 eV": 0.61, "−0.3 to 0 eV": 0.88, "0 to 0.3 eV": 0.76, "0 to 1.5 eV": 0.64}, "shares_at_the_fermi_level_percent": {"Ca 3d": 42, "Sr 4d": 13, "the rest": 44}, "states_at_the_fermi_level_per_eV_per_atom_of_its_element": {"Sr 4d": 1.06, "Ca 3d": 0.84}}, "structure": {"cell": {"a": 4.011, "c": 20.143}, "sites": [["Sr", "1a", 0, 0, 0], ["Ca", "2g", 0, 0, 0.2074], ["Ca", "2g", 0, 0, 0.4026], ["Mg", "1d", 0.5, 0.5, 0.5], ["Mg", "2h", 0.5, 0.5, 0.1123], ["Mg", "2h", 0.5, 0.5, 0.3049]], "relaxed_in": "r²SCAN", "starting_structure": "a calculated one from the Alexandria database"}, "ground_state": {"method": "r²SCAN", "program": "our DFT code", "energy_above_hull_meV_per_atom": 28, "magnetic_order": "none"}, "notes_on_the_results": {"notes": ["This analysis names no shell of its elements.", "Within 1.5 eV of the Fermi level the density of states, per eV and atom and averaged over about 0.1 eV, is highest (0.96) at −0.25 eV. Within 1.5 eV of the Fermi level it is lowest (0.38) at the lower end of that range.", "The rest of the states lies in shells that aren't named, such as most elements' outer s, or in no orbital, as between the atoms. At the Fermi level it is so large that the named shells are a poor description. Most metals' empty p shells aren't projected on, so their neighbours' counts and shares take in part of that weight."]}, "run_times": {"this_property": ["Our DFT code, r²SCAN single point with density of states (10 atoms, 243 k-points, 1,024-point k-mesh for the density of states): 12 s on 16 vCPUs (AMD EPYC)."]}}